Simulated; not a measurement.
{"formula": "Ag2ZnZr2F14", "space_group": "C2/m", "property": "surface energy and band edges", "of": {"face": "(0 0 1)", "terminations": ["F, with AgF2 at 1.08 Å beneath it as cut", "AgF2, with F at 0.87 Å beneath it as cut"]}, "method": {"name": "r²SCAN on a slab, with HSE06 for the band edges that are marked so", "program": "dft"}, "notes": ["The cut breaks 3.3 Ag–F (2.02 Å) bonds per nm², besides 13.3 Ag–F (2.67 Å) contacts, for the two new faces together.", "The slab's two sides differ, so its energy and stress are their means, and any pair of numbers is in the order of the terminations.", "The slab is bare and stoichiometric. A learned potential (PET-OMat) chose its cut and starting positions, from which r²SCAN relaxed it, with its middle held.", "The remaining notes are on the crystal's structure and ground state.", "r²SCAN can choose the wrong magnetic order, or give one to a crystal that really has none."], "caution": "Some of these results are doubtful; see the notes after them.", "values": {"mean_surface_energy_J_per_m2": null, "ionisation_energy_eV": null, "electron_affinity_eV": null}, "structure": {"cell": {"a": 9.021, "b": 6.643, "c": 9.157, "beta": 91}, "sites": [["Ag", "4i", 0.1915, 0, 0.3881], ["Zn", "2a", 0, 0, 0], ["Zr", "4i", 0.392, 0, 0.7946], ["F", "2b", 0, 0.5, 0], ["F", "2c", 0, 0, 0.5], ["F", "4i", 0.1926, 0, 0.8866], ["F", "4i", 0.4011, 0, 0.2871], ["F", "8j", 0.0847, 0.202, 0.1428], ["F", "8j", 0.1835, 0.32, 0.3796]], "relaxed_in": "r²SCAN", "starting_structure": "a calculated one from the Materials Project", "slab": {"atoms": 114, "thickness_A": 27.5, "surface_cell": {"a": 5.6, "b": 10.94, "gamma": 102.0}}}, "ground_state": {"method": "r²SCAN", "program": "dft", "energy_above_hull_meV_per_atom": 7, "magnetic_order": "antiferromagnetic"}, "notes_on_the_results": {"notes": ["The slab, or the cell that it's set against, may not have kept the crystal's state of spins and orbitals, since the slab has under a quarter of that cell's gap. So its figures are unreliable, and none is given as a value.", "The remaining notes are on the crystal's structure and ground state.", "Without a U, the gap in r²SCAN of a compound with moments on an open d shell can be several times too narrow."], "on_the_method": {"known_error": "None applies, since it gives no value."}}, "run_times": {"this_property": ["The learned potential PET-OMat, first guess at the structure, which DFT may not use (38 atoms): 11 s on 4 vCPUs (AMD EPYC).", "The learned potential PET-OMat, screening and relaxations of candidate slabs, 6 runs: from 11 s (at most 96 atoms) to 10 min (at most 200 atoms, 9 faces) on 16 vCPUs, summing to 23 min.", "r²SCAN relaxation in a fixed cell, 9 runs (spin-polarised, cell with vacuum): from 2.0 min (76 atoms, 6 k-points, 10 steps) to 10 min (114 atoms, 28 k-points, 8 steps) on 16 vCPUs (AMD EPYC), summing to 53 min.", "r²SCAN relaxation in a fixed cell (114 atoms, 28 k-points, spin-polarised, cell with vacuum, 7 steps): 11 min on 32 vCPUs (AMD EPYC).", "r²SCAN single point, 17 runs (spin-polarised): from 24 s (38 atoms, 24 k-points) to 9.6 min (190 atoms, 12 k-points, cell with vacuum) on 16 vCPUs (AMD EPYC), summing to 59 min.", "r²SCAN single point, 6 runs (spin-polarised, cell with vacuum): from 5.2 min (114 atoms, 50 k-points) to 11 min (114 atoms, 40 k-points) on 32 vCPUs (AMD EPYC), summing to 53 min.", "r²SCAN single point with band energies, 3 runs (spin-polarised): from 17 s (38 atoms, 16 k-points, bands at 1 k-point) to 15 min (190 atoms, 12 k-points, bands at 14 k-points, cell with vacuum) on 16 vCPUs (AMD EPYC), summing to 27 min.", "r²SCAN single point with band energies (114 atoms, 50 k-points, bands at 22 k-points, spin-polarised, cell with vacuum): 6.1 min on 32 vCPUs (AMD EPYC).", "HSE06 single point with band energies (38 atoms, 16 k-points, bands at 3 k-points, spin-polarised): 96 s on 32 vCPUs (AMD EPYC).", "HSE06 single point, 3 runs (spin-polarised, cell with vacuum): from 2.8 h (114 atoms, 4 k-points) to 5.6 h (76 atoms, 8 k-points) on 32 vCPUs, summing to 14 h.", "HSE06 single point, with its SCF unconverged, 2 runs (76 atoms, 8 k-points, spin-polarised, cell with vacuum): 16 to 20 min each on 32 vCPUs (AMD EPYC).", "HSE06 single point, unfinished (76 atoms, 8 k-points, spin-polarised, cell with vacuum): 20 h on 32 vCPUs (AMD EPYC).", "r²SCAN single point, 6 runs (spin-polarised): from 26 s (38 atoms, 24 k-points) to 11 min (190 atoms, 9 k-points, cell with vacuum) on 16 vCPUs (AMD EPYC), summing to 27 min.", "r²SCAN relaxation in a fixed cell, 2 runs (spin-polarised, cell with vacuum): 4.1 min (114 atoms, 4 k-points, 9 steps) and 29 min (190 atoms, 6 k-points, 12 steps) on 16 vCPUs (AMD EPYC).", "r²SCAN single point with band energies (190 atoms, 9 k-points, bands at 14 k-points, spin-polarised, cell with vacuum): 15 min on 16 vCPUs (AMD EPYC).", "Together these used 1203 vCPU-hours.", "These runs were for 8 cuts of its faces together."]}}